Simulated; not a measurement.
{"formula": "Rb2AgNbS4", "space_group": "Fddd", "property": "point defect", "of": {"defect": "Rb on Ag's site"}, "method": {"name": "r²SCAN+rVV10 supercell at one k-point, searched from several starting structures in PBEsol, corrected for its size, and set against HSE06's band edges", "program": "VASP 6.6.1, with our DFT code for the band edges and the permittivity, and pydefect 0.10.1 for the correction", "known_error": "This sort of defect wasn't checked systematically, but donors' levels deeper than 0.1 eV were 0.4 eV from measured ones on average, and anion vacancies' 0.6 eV, and localised holes were up to 0.8 eV too deep; formation energies were 0.5 eV off for Schottky and Frenkel pairs, nearly all in halides, and a like calculation of neutral oxygen vacancies was 0.8 eV off."}, "notes": ["Charges from +2 to −2 were calculated, in a supercell of 48 atoms whose images lie 11.1 Å apart. There, at one mean-value k-point, away from Γ, VASP relaxed 17 defect structures with PBEsol, and then, with r²SCAN+rVV10, the best at each charge that the defect held. A relaxation stops, often at its first step in the second functional, once it is predicted to gain under 4 meV more in the first or 8 meV in the second, and that gain is counted. One that runs out of steps may have up to 50 meV left. The size correction (after Kumagai and Oba) uses a static permittivity of 5.6 to 7.9 by axis.", "The remaining notes are on the crystal's structure and ground state.", "r²SCAN+rVV10 puts Cu's and Ag's filled d levels too high, so such a compound's gap is typically 0.6 to 1.1 eV too narrow, and can close."], "caution": "Some of these results are doubtful; see the notes after them.", "values": {"host_band_gap_eV": 3.13, "stable_charges": [1, 0], "transition_levels": [{"charges": "+1/0", "above_valence_band_eV": 0.39, "below_conduction_band_eV": 2.74, "kind": "hole localised at the defect"}], "formation_energy_with_fermi_level_at_valence_band_top_eV": {"+2": 1.53, "+1": 1.51, "0": 1.9}, "formation_energy_with_fermi_level_in_mid_gap_eV": 1.9, "growth_for_these_energies": {"favours_the_defect": "most", "chemical_potentials_from_elements_at_0_K_eV": {"Rb": -2.27, "Ag": 0.0}, "in_equilibrium_with": ["solid Rb₃NbS₄ from the Materials Project"]}, "opposite_growth": {"chemical_potentials_from_elements_at_0_K_eV": {"Rb": -2.51, "Ag": 0.0}, "in_equilibrium_with": ["solid Rb₃Ag₃Nb₂S₈ (structure by analogy)"], "adds_to_formation_energy_eV": 0.24}, "unpaired_electrons": {"+1": 1, "0": 0}}, "structure": {"origin_choice": 2, "cell": {"a": 5.906, "b": 13.459, "c": 23.266}, "sites": [["Rb", "16g", 0.125, 0.125, 0.4443], ["Ag", "8a", 0.125, 0.125, 0.125], ["Nb", "8b", 0.125, 0.125, 0.625], ["S", "32h", 0.0917, 0.2737, 0.9322]], "relaxed_in": "r²SCAN+rVV10", "starting_structure": "a measured one from the Crystallography Open Database"}, "ground_state": {"method": "r²SCAN+rVV10", "program": "our DFT code", "energy_above_hull_meV_per_atom": 0, "magnetic_order": "none"}, "notes_on_the_results": {"notes": ["Aligned by the mean electrostatic potential, HSE06's valence-band top lies 0.38 eV below r²SCAN+rVV10's, and its conduction-band bottom 0.31 eV above r²SCAN+rVV10's, whose gap is 2.45 eV with the supercell's settings. Unless it is said below, a deep level stays put while those edges move, so its depth changes by that edge's shift.", "At the level (+1/0) the hole is localised on and around one Ag (one with 4 S neighbours). Its energy is taken from the orbital that it empties, in the distorted cell with that orbital filled, since r²SCAN would spread it out, and moves with the valence-band top from r²SCAN to HSE06. In our tests holes that spread this far over their neighbours came out 0.2 to 0.3 eV too deep in a cell of the usual size.", "At a charge of 0, it has 4 S at 2.92 to 3.25 Å and 1 Nb at 3.53 Å, where Ag had 4 S at 2.54 Å and 2 Nb at 2.95 Å (of which 1 Nb is now 3.92 Å away and 2 S are now 3.62 to 3.77 Å away), and lies 2.1 Å off the site, and 2 S atoms have moved 0.7 to 0.8 Å off their sites. At a charge of +1 the defect has the localised hole. 29% of its orbital is on one Ag, with 50% in all on four S nearby. The Ag's 4 bonds to S, of 2.52 to 2.56 Å, shorten by 0.06 Å.", "At a charge of +2 it or the atoms near it can rearrange, but the best such structure that was found misses being stable by 0.02 eV where it comes nearest: it has 6 S at 3.07 to 3.54 Å and 2 Rb at 3.37 to 3.66 Å, where Ag had 4 S at 2.54 Å and 2 Nb at 2.95 Å (of which 2 Nb are now 3.81 to 4.14 Å away and 1 S is now 3.76 Å away), and lies 2.9 Å off the site, and one Rb atom has moved 2.2 Å off its site, and two S have formed a bond of 2.12 Å.", "The following capture's numbers are only for information, and aren't settled, since the carrier is loosely trapped, and in GaN such a one's emission came out 0.8 eV too low. At a charge of +1 the defect can capture an electron from the conduction-band bottom, which frees 2.74 eV. The atoms then move, by 4.9 amu^½ Å in mass-weighted distance, and give 0.38 eV to phonons, so the emission peaks at 2.36 eV. Of that relaxation, 0.16 eV is the correction for the cell's size, mostly for the ions' polarisation beyond it. The motion and its forces are only those within the cell. By the forces that set off that motion, the phonons' mean energy is 27 meV, and so the Huang–Rhys factor is 14. That makes the band 0.24 eV wide at half its height in the cold, and 0.35 eV at 300 K. The two states' parabolas cross 3.6 eV up, which is the classical barrier to capture without light. Any error in HSE06's gap passes into these energies.", "At a charge of 0 at least one starting structure didn't settle, or rearranged the whole cell, and is left out.", "The supercell's shape and volume were held, and the strain around this Rb reaches its images, so the formation energies may be too high or too low.", "At a charge of 0 it has moved so far that it is really an interstitial beside a vacancy. An electron that might trap itself beside it wasn't sought. Only the nearest neighbours are listed, so longer bonds may be left out. HSE06 often makes so wide a gap too narrow, by a few tenths of an eV or, in the widest, by over 2 eV, so levels may lie further from one edge or both than is given, and one just inside the true gap may be missed. The edges' error also passes into the formation energies of charged states, and of those with a shallow or localised carrier."]}, "run_times": {"this_property": ["Our DFT code, r²SCAN single point, 2 runs (16 atoms): 11 s (20 k-points) and 24 s (120 k-points) on 4 vCPUs (AMD EPYC).", "Our DFT code, r²SCAN single point with band energies (16 atoms, 20 k-points, bands at 64 k-points): 11 s on 16 vCPUs (AMD EPYC).", "Our DFT code, r²SCAN single point with band energies (16 atoms, 20 k-points, bands at 20 k-points): 22 s on 4 vCPUs (AMD EPYC).", "Our DFT code, HSE06 single point with band energies (16 atoms, 24 k-points, bands at 2 k-points): 3.4 min on 16 vCPUs (AMD EPYC).", "Our DFT code, r²SCAN single point with band energies (16 atoms, 75 k-points, bands at 4 k-points): 19 s on 4 vCPUs (AMD EPYC).", "Our DFT code, r²SCAN DFPT Γ-point phonons, permittivity and Born charges with their ground state (16 atoms, 40 k-points, further k-points of its own for the field's response): 55 s on 16 vCPUs (AMD EPYC).", "pydefect, finite-size charge corrections, 27 runs: 2 to 4 s each on 4 vCPUs (AMD EPYC), summing to 70 s.", "Its runs, timed or not, include those on the perfect crystal, and any on an element, but not those behind its hull of competing phases."]}}